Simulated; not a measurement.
{"formula": "LaMg3Pt2", "space_group": "Immm", "property": "Bader charges", "method": {"name": "r²SCAN, with Bader's analysis of the density", "program": "our DFT code", "known_error": "In our tests on over 100 crystals, our DFT code's and VASP's mean charges of an element differed by 0.01 e in the median, and by about 0.3 e at most, in perchlorates, where our DFT code's match a calculation with all the electrons."}, "notes": ["Sites are numbered by element in the order of the structure's list, and are given only where an element's atoms differ by 0.05 e or more.", "A Bader charge is not an oxidation state: in a salt it's usually smaller, and in an alloy it also counts how the atoms share the space.", "Our own script averages the atoms' charges, and gives any maximum of the density on a bond between two like atoms of a non-metal or metalloid to those atoms.", "Electrons between the atoms, as in an electride, count as an atom's unless the density has a maximum there.", "The values leave out spin–orbit coupling."], "structure": {"cell": {"a": 4.05, "b": 9.25, "c": 13.853}, "sites": [["La", "4i", 0, 0, 0.1339], ["Mg", "4g", 0, 0.345, 0], ["Mg", "8l", 0, 0.1859, 0.3383], ["Pt", "4h", 0, 0.3456, 0.5], ["Pt", "4j", 0.5, 0, 0.3127]], "relaxed_in": "r²SCAN", "starting_structure": "a calculated one from the Alexandria database"}, "values": {"mean_charges_e": {"La": 1.45, "Mg": 1.44, "Pt": -2.88}, "charges_of_unlike_sites_e": {"Mg1": 1.47, "Mg2": 1.42, "Pt1": -2.5, "Pt2": -3.26}, "mean_basin_volumes_Å3": {"La": 22.6, "Mg": 7.9, "Pt": 41.7}}, "ground_state": {"method": "r²SCAN", "program": "our DFT code", "energy_above_hull_meV_per_atom": 88, "magnetic_order": "none"}, "run_times": {"this_property": ["Our DFT code, r²SCAN single point with Bader charges (12 atoms, 400 k-points): 19 s on 16 vCPUs (Intel Xeon)."]}}